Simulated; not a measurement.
{"formula": "C", "crystal": "diamond", "space_group": "Fd-3m", "property": "how much a point defect lowers the lattice thermal conductivity", "of": {"defect": "Al between the atoms", "charge": -1, "unpaired_electrons": 0, "masses_amu": {"Al": 27.0}, "1e20_per_cm3_as_percent_of_the_atoms": 0.056}, "series": ["Defects between the atoms in diamond, at a charge of −1, as scatterers of heat", "Al between the atoms in diamond, at each charge, as a scatterer of heat", "Al between the atoms in different crystals, at a charge of −1, as a scatterer of heat"], "method": {"programs": "VASP 6.6.1 for the forces, phono3py 4.13 for three-phonon scattering and the Boltzmann equation, FourPhonon 1.3 for four-phonon scattering, and our own scripts for the sum over the three lowest branches, isotope scattering (by Tamura's formula), relaxations, force constants and T-matrix", "steps": ["The defect's spin and starting structure were taken from a separate search of ours in VASP, among several structures. ", "It was relaxed in r²SCAN in supercells of 64 and 216 sites, and from r²SCAN's structure in HSE06 and in PBEsol in 64, each at that method's own lattice constants, in a uniform background charge. Since one k-point can distort a defect in the small supercell, r²SCAN relaxed it there with 4 symmetric ones, and the force that one alone then leaves was taken out of the other two methods' relaxations. Its distances and stretching constants are given for the large supercell in r²SCAN, and for the small one in the other two.", "In each of those, force constants were calculated for the guest and its first neighbours, and for any far-moved or spin-bearing atoms and their neighbours, by moves of ±0.02 Å, with symmetry used for equivalent atoms. In r²SCAN's small supercell that was done for the nearest 20 atoms, out to about the second neighbours, and every method takes the outer ones' part from there. HSE06 and PBEsol take the change from the small supercell to the large one from r²SCAN. Further out, to about 7 Å, the change in the force constants comes from the defect's strain and the pure crystal's third-order constants.", "Each phonon's rate of scattering is the T-matrix's, which holds to all orders for one defect in an endless crystal (after Mingo and others, 2010). It's averaged over the defect's orientations, multiplied by the concentration, and added to the phonon's other rates. A rate that is given for a frequency is a weighted mean over the phonons within about 12% of it, each scaled to it as the fourth power (or within about 20% and as the square, for the pure crystal's). So near a sharp resonance it can be far from the rate at that very frequency. Mass and bonds interfere, so their separate parts don't add up to the whole. A resonance here is a frequency at which one scattering channel's phase shift rises through an odd multiple of π/2, where that channel scatters as strongly as it can. It may be sharp or very broad, and is counted only if the shift goes on by at least 0.1π before it falls back. The shifts are found with the crystal's spectrum smoothed over about 0.2% of its highest frequency, so a resonance that needs a sharper feature of that spectrum, such as a flat band's edge, isn't counted. In 200 tests on coarser grids of frequencies and wavevectors, 96% gave the same result within 3%. In the others the lowest resonance moved by up to 60%, or was found on only one grid.", "The pure crystal was relaxed in each method, at 0 K and with no thermal expansion. HSE06's was relaxed in r²SCAN with the hybrid's change in the forces and stress added, as found in a supercell of 64 atoms.", "Its harmonic force constants come from moving each atom by ±0.02 Å, in r²SCAN in a supercell of 216 atoms. HSE06's and PBEsol's are those, plus the method's own difference from r²SCAN in 64 atoms. Each supercell has one k-point, away from Γ, and a cutoff of 420 eV.", "Its third- and fourth-order constants were fitted to the forces in small, randomly shaken supercells, in r²SCAN and in PBEsol. HSE06 has no fit of its own. It takes r²SCAN's, with the third order multiplied by 1.06, the ratio of the two methods' cubic forces in one shaken supercell.", "The conductivity is the lattice's alone, with three-phonon, four-phonon and natural isotope scattering, and is a mean over directions unless one is named. Relaxation times were summed over a mesh of 29,791 wavevectors, except in the three lowest branches, which our own script summed over 6,000 distinct ones that crowd towards Γ. There the three- and four-phonon rates are interpolated, with the three-phonon ones near Γ calculated on meshes two and four times as fine. For longer waves than were calculated, both are taken to fall as the square of the frequency. What the full solution of the Boltzmann equation adds to the relaxation times' result was taken from a mesh of 9,261 wavevectors, and the tunnelling between branches was added."], "known_error": "This method missed our pass mark against measurements at 300 K. For 11 impurities that give few free carriers, r²SCAN's added thermal resistivity is typically off by a factor of 1.6, either way, where the mark was 1.5. The worst three are off by 2.5 to 3, and the conductivity itself typically by 22%. Of 21 pairs of their samples that differ clearly, 15 are in the right order. A twelfth impurity gave no result. No interstitial is in that check. It's much worse for dopants that give free carriers. For five in Si, 3C-SiC and GaN, the measured added resistivity is typically four times r²SCAN's, and can be far more, probably because the carriers' own scattering is left out. So these values aren't those of a crystal with that many free carriers. The change in the force constants is cut off beyond the nearest atoms, in every method alike. Against r²SCAN's own forces for a frozen sound wave, on ten dopants, that put the bonds' part of the scattering off by about 10% in the middle of the acoustic band, and by a typical factor of 1.5 (2.7 at worst) at the lowest frequencies tested, either way. Against published calculations of 12 defects, r²SCAN's added resistivity is within 40% for nine. For three shallow dopants it's about two to four times smaller than theirs, which we haven't explained."}, "structure": {"host": {"sites_in_r²SCAN": [["C", "8a", 0.125, 0.125, 0.125]], "origin_choice": 2, "starting_structure": "a measured one from the Crystallography Open Database"}, "the_guest's_place_in_r²SCAN_as_fractions_of_the_cell": [0.922, 0.24, 0.977], "nearby_atoms_in_r²SCAN_in_Å_from_the_guest_with_x_along_a_and_y_in_the_plane_of_a_and_b": [["Al", 0.0, 0.0, 0.0], ["C", 0.19, -1.76, 0.02], ["C", -1.19, -0.26, -1.4], ["C", 1.71, 0.59, -0.46], ["C", 0.19, 0.22, 1.86], ["C", -1.14, 1.48, 0.39], ["C", 0.75, 1.46, -1.33], ["C", 1.33, -0.49, 1.61], ["C", -2.03, 0.56, -0.45], ["C", -0.21, 0.54, -2.21], ["C", -0.18, 2.32, -0.42], ["C", 1.24, -1.76, 1.09], ["C", -1.04, -2.33, 0.6], ["C", -1.02, -0.48, 2.39], ["C", 0.78, -2.3, -1.22], ["C", -1.91, -1.32, 1.42]]}, "notes": {"on all the methods": ["These values are for this defect alone, spread at random, with no clusters or precipitates. The higher concentrations may be far more than the crystal can dissolve.", "A charged defect comes with free carriers or with other defects that balance its charge, and their own scattering is left out, as is any heat that carriers conduct. For a shallow dopant, the free carriers can scatter more than the dopant does.", "Spin–orbit coupling is left out.", "In r²SCAN, the added resistivity at 1e20 per cm³ changes by 1.1% without the finest mesh of wavevectors, by relaxation times, and by 0.72% if the second neighbours' own force constants come from the strain alone.", "In the small supercell, one k-point leaves a force of up to 0.23 eV/Å in r²SCAN on the structure that was relaxed with several. So the defect feels its periodic images strongly there, and the other methods' differences from r²SCAN are less sure.", "The pure crystal's own force constants and scattering rates were calculated once beforehand, in 65 core-hours, which the runs below leave out.", "VASP prints its BRMIX warning once in a charged cell's first, rough run, since that starts from neutral atoms' density. That one is harmless."]}, "run_times": ["r²SCAN relaxation in VASP (65 atoms): 166 s on 32 vCPUs (AMD EPYC).", "r²SCAN relaxation in VASP, 2 runs (65 to 217 atoms): 29 to 561 s each on 16 vCPUs (AMD EPYC, Intel Xeon).", "r²SCAN force constants in VASP, 10 runs (65 to 217 atoms): 918 to 1,936 s each on 16 vCPUs (AMD EPYC, Intel Xeon).", "the change in the force constants, and the supercell's stability, 4 runs: 1 to 2 s each on 4 vCPUs (AMD EPYC, Intel Xeon).", "the T-matrix, and the Boltzmann equation in phono3py, 3 runs: 365 to 397 s each on 16 vCPUs (AMD EPYC, Intel Xeon).", "the scattering's phase shifts, for any resonances, 3 runs: 68 to 104 s each on 16 vCPUs (AMD EPYC).", "HSE06 relaxation in VASP (65 atoms): 154 s on 16 vCPUs (AMD EPYC).", "HSE06 force constants in VASP, 2 runs (65 atoms): 458 to 2,469 s each on 16 vCPUs (AMD EPYC).", "PBEsol relaxation in VASP (65 atoms): 29 s on 16 vCPUs (AMD EPYC).", "PBEsol force constants in VASP (65 atoms): 823 s on 16 vCPUs (AMD EPYC)."]}